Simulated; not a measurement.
{"formula": "C2H8Co3O10S2", "space_group": "P2_1/c", "property": "altermagnetism and spin splitting", "method": {"name": "r²SCAN+rVV10", "program": "dft", "known_error": "Its classing of a given order agreed with a second analysis for all 137 antiferromagnets in our tests, and r²SCAN overstated the largest splitting by 40% in the one metal that we set against photoemission (Yang et al., arXiv:2405.12575)."}, "notes": ["These values belong to the calculated collinear order, which may well not be the real one, and another order would have others.", "The remaining notes are on the crystal's structure and ground state.", "Without a U, the gap in r²SCAN+rVV10 of a compound with moments on an open d shell can be several times too narrow.", "r²SCAN+rVV10 can choose the wrong magnetic order, or give one to a crystal that really has none."], "caution": "Some of these results are doubtful; see the notes after them.", "structure": {"cell": {"a": 8.928, "b": 5.148, "c": 9.96, "beta": 92.66}, "sites": [["Co", "2a", 0, 0, 0], ["Co", "4e", 0.0823, 0.0228, 0.3599], ["H", "4e", 0.1573, 0.7323, 0.6709], ["H", "4e", 0.1955, 0.1532, 0.5948], ["H", "4e", 0.4178, 0.5217, 0.6328], ["H", "4e", 0.4922, 0.2712, 0.0664], ["C", "4e", 0.4976, 0.5597, 0.4305], ["O", "4e", 0.0582, 0.6585, 0.6823], ["O", "4e", 0.0963, 0.16, 0.552], ["O", "4e", 0.211, 0.6478, 0.4205], ["O", "4e", 0.2945, 0.2192, 0.3457], ["O", "4e", 0.3361, 0.6009, 0.2082], ["S", "4e", 0.3227, -0.0009, 0.8442]], "relaxed_in": "r²SCAN+rVV10", "starting_structure": "a measured one from the Crystallography Open Database"}, "values": {"is_altermagnet": true, "largest_spin_moment_within_a_sphere_μB": 2.53, "wave_type": "d", "mean_splitting_in_the_top_1_eV_of_filled_states_eV": 0.005, "mean_splitting_in_the_bottom_1_eV_of_empty_states_eV": 0.004, "largest_splitting_in_those_filled_states_eV": 0.034, "is_clearly_below_other_sorts_of_order": false, "best_other_order_less_best_altermagnet_meV_per_magnetic_atom": 0.0}, "ground_state": {"method": "r²SCAN+rVV10", "program": "dft", "energy_above_hull_meV_per_atom": 152, "magnetic_order": "antiferromagnetic"}, "notes_on_the_results": {"notes": ["In the calculated order, spins are parallel out to 3.22 Å, and opposed in all of the Co1–Co2 pairs at 3.63 Å and in all of the Co2–Co2 pairs at 3.64 Å. An element's sites are numbered as they come in the structure. The real crystal's pattern can be another.", "It is an altermagnet, of d-wave type. No translation or inversion takes one spin's atoms to the other's, but a twofold screw rotation does. So the two spins' bands are split, with a sign that changes across two surfaces through Γ. Of the orders that were searched, the best that isn't an altermagnet lies within 0.5 meV per Co of it, which is too close to rank. That compares the best order of each sort on the structure and k-points of the search's rougher runs, and so leaves out what each gains by relaxing. The two oppose about the same shares of the near pairs of spins, so a list of orders by those shares may show them as one. An order that alternates from cell to cell is no altermagnet. For each of the 7 distinct ways to double the cell, the one that is most like this order was also run, with no atom moved from this order's own relaxed structure. The lowest of those, which alternates across the (100) planes, lies within 0.5 meV per Co of it, which is too close to rank. The energy that is given for the best other order counts the lowest of the doubled cells too.", "The splittings leave out spin–orbit coupling, and are between each band and the same band of the other spin at its k-point. A mean splitting is over a mesh of 251 k-points that is skewed to keep off the planes where symmetry allows no splitting. The largest splitting found in the top 1 eV of the filled states is 0.034 eV, between −0.37 and −0.34 eV from the valence top, at a point near k = (0.25, 0.3, −0.31). Bands are paired in order of energy, which understates a splitting where they cross. Here k is in the reciprocal axes of the conventional cell."]}, "run_times": {"this_property": ["r²SCAN+rVV10 single point with band energies (50 atoms, 90 k-points, bands at 125 k-points, spin-polarised): 89 s on 16 vCPUs (AMD EPYC).", "r²SCAN+rVV10 single point, 8 runs (spin-polarised): from 57 s (50 atoms, 64 k-points) to 2.1 min (100 atoms, 32 k-points) on 16 vCPUs (AMD EPYC), summing to 13 min.", "Together these used 3.8 vCPU-hours."]}}